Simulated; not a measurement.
{"formula": "La2RhPd3Ge4", "space_group": "P-4m2", "property": "Bader charges", "method": {"name": "r²SCAN, with Bader's analysis of the density", "program": "our DFT code", "known_error": "In our tests on over 100 crystals, our DFT code's and VASP's mean charges of an element differed by 0.01 e in the median, and by about 0.3 e at most, in perchlorates, where our DFT code's match a calculation with all the electrons."}, "notes": ["Sites are numbered by element in the order of the structure's list, and are given only where an element's atoms differ by 0.05 e or more.", "A Bader charge is not an oxidation state: in a salt it's usually smaller, and in an alloy it also counts how the atoms share the space.", "Our own script averages the atoms' charges, and gives any maximum of the density on a bond between two like atoms of a non-metal or metalloid to those atoms.", "Electrons between the atoms, as in an electride, count as an atom's unless the density has a maximum there."], "values": {"mean_charges_e": {"La": 1.61, "Rh": -0.66, "Pd": -0.78, "Ge": -0.06}, "charges_of_unlike_sites_e": {"Pd1": -0.6, "Pd2": -0.87}, "mean_basin_volumes_Å3": {"La": 21.4, "Rh": 20.0, "Pd": 20.0, "Ge": 17.4}}, "structure": {"cell": {"a": 4.344, "c": 10.201}, "sites": [["La", "2g", 0, 0.5, 0.2538], ["Rh", "1a", 0, 0, 0], ["Pd", "1b", 0.5, 0.5, 0], ["Pd", "2g", 0, 0.5, 0.6284], ["Ge", "1c", 0.5, 0.5, 0.5], ["Ge", "1d", 0, 0, 0.5], ["Ge", "2g", 0, 0.5, 0.875]], "relaxed_in": "r²SCAN", "starting_structure": "a calculated one from the Alexandria database"}, "ground_state": {"method": "r²SCAN", "program": "our DFT code", "energy_above_hull_meV_per_atom": 21, "magnetic_order": "none"}, "run_times": {"this_property": ["Our DFT code, r²SCAN single point with Bader charges (10 atoms, 486 k-points): 47 s on 4 vCPUs (AMD EPYC)."]}}